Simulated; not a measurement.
{"film": "amorphous Ga–Zn oxide (Ga:Zn = 2:1)", "defect": "one added H", "series": "Added H atoms in amorphous Ga–Zn oxide (Ga:Zn = 2:1), from site to site", "method": "Plane-wave PAW DFT in our DFT code, at the one k-point (¼, ¼, ¼) and at the film's own fixed lattice. r²SCAN found the structures, with the middle of a smooth cutoff at 330 eV in the searches and then at 540 eV. HSE06, DD-PBE0 and HISS are single points at those structures, at 510 eV. DD-PBE0 has 1/ε∞ = 0.313 of exact exchange, by the film's calculated ε∞, and HISS is a double range-separated hybrid. An even number of electrons was relaxed without spin, and then tested for a lower magnetic state in r²SCAN, but in the hybrids only at saddles with a narrow gap. \"HSE06, relaxed\" is no single point, but has each structure converged again in HSE06. At each charge DFT relaxed starting structures about the site, and for a full shell that stayed there a learned potential proposed more. The lowest form at the site was taken, which needn't be the lowest in the cell. Where hops were searched, it then settled, step by step, into any lower minimum that it reaches with its electrons kept, either over less than 0.2 eV or, if that minimum is no hop away, by a way no higher than its lowest hop. Values are for the settled form unless they say otherwise. H was searched throughout one sphere, of radius 3.5 Å about an O, so its forms lie at different places. At +1 it's a hydroxyl. At −1 it was searched as H⁻ on metal, and separately as a hydroxyl beside two electrons that metals trap within 4.2 Å of the H, and a level takes the lower of those in each method unless it says otherwise. That second search mostly began by drawing two metals together as the O between them made way. It had no learned potential, hops or settling, so how fast its form arises is unknown, and charge 0 wasn't started from it. A formation energy has the Fermi level at the conduction edge, counts O from ½O₂ and H from ½H₂ at rest, and has Kumagai and Oba's correction for a charge's images. A level (q/q′) is the Fermi level at which those charges tie. Levels are counted from the same method's conduction edge in the perfect cell, with its atoms at rest, so a negative one is in the gap and a positive one in the band. That edge is at Γ, from a 2×2×2 mesh. Electrons that spread over more than a quarter of the atoms are the band's, and give no value. Atoms' shares and charges, lengths and harmonic wavenumbers are r²SCAN's. A free energy adds the ideal gas and three modes for each atom that comes or goes, and no other change in the film's vibrations or edges. To see whether the glass itself had relaxed, each full shell's form was undone, with any missing O put back in the best of up to 25 holes. A form one hop away wasn't, and may include such a gain. It's the end of one of the lowest few hops, and others may end lower. In, Ga and Zn count as bonded to O within 2.65, 2.35 and 2.5 Å, and to H within 2.45, 2.2 and 2.25. A bond to O is broken or made if it passes that by 0.15 Å on both sides. Coordinates are in Å from the O, the vacant site, the H or the middle of two H.", "film's_making": "The film is modelled by 8 cubic, periodic and stoichiometric cells of 168 atoms, with no surface and no hydrogen of their own. A learned potential cooled each from a melt, at 10 K/ps from 1,900 to 700 K, at no pressure. r²SCAN relaxed the cells to zero pressure, though a cube keeps a shear stress of about 1 GPa, and aged them: it put a vacancy (neutral, and +2) or a proton at each O, or a hydride beside each metal atom, relaxed, undid that and relaxed again, and kept any form that was over 0.04 eV lower with no O–O or metal–metal bond. A wider search can still find lower ones. A sputtered or ALD film isn't made so, and its structure may differ.", "known_errors": "At 34 sites r²SCAN's search was repeated with twice the effort and another seed. Of their 60 forms, 49 kept their energy within 0.05 eV. Seven came out lower, by up to 0.4 eV (about 30% of r²SCAN's gap), and four higher, by up to 0.75. Forms in five compositions were relaxed again in cells eight times as large, in r²SCAN at the lower cutoff and with no new search. Some bare vacancies then gave their electrons to the band, and fell by 0.4 to 1.5 eV (30% of r²SCAN's gap or more), so the small cell can hold forms that a film wouldn't. They were all three neutral ones whose filled level lay within 0.3 eV of the conduction edge, three of 13 from there to 0.7, and seven of nine at +1 within 0.6, but none of 13 deeper forms. With electrons kept at the defect, 39 levels moved by 0.05 eV (root mean square; 4% of that gap), and 81 formation energies by 0.06, but 20 others, in which more than five atoms move over 0.5 Å, by 0.18 (15%). At the same structures, 16 r²SCAN levels differed in VASP by 0.04 eV, and 40 formation energies by 0.07 (root mean squares; 3 and 5% of the gap). From each method's conduction edge, 29 levels lay on average 0.57 eV higher in r²SCAN than in the RPA with G₀W₀'s edge, and 0.40 higher in HSE06 (19 and 14% of G₀W₀'s gap). DD-PBE0's and HISS's differed from the RPA's by 2 and 5% of it (root mean squares), though their gaps are 17% wider. Those tests were made before the hydroxyl was searched at −1. With about twice the starts its energy stayed within 0.05 eV at 17 of 24 sites, fell at six, by up to 0.3 eV (about 25% of r²SCAN's gap), and rose at one, by 0.4. A site then also starts from the whole cell's other minima, which lowered about one in eight, by a median of 0.3 eV and up to 1.2. Others may be missed by as much. In cells eight times as large, 20 forms with two electrons trapped beside one H were relaxed again too. Five of the nine whose filled level lay over r²SCAN's conduction edge or within 0.3 eV of it gave them to the band, but none of 11 deeper ones. With their electrons kept, their levels moved by 0.05 eV (root mean square; 3% of r²SCAN's gap). With the hydroxyl, 13 r²SCAN levels differed in VASP by 0.02 eV (2% of the gap), and 11 lay on average 0.57 eV over the RPA's, HSE06's 0.36 over, DD-PBE0's 0.04 under and HISS's 0.06 over (19, 12, 1 and 2% of G₀W₀'s gap). The correction for images puts its whole charge at the H, which by a model of two point charges lowers its level by about 0.02 eV.", "lab_check": "We found no measured thermodynamic level or formation energy of this defect in an amorphous film, so those and their trends with composition are unchecked. r²SCAN and HSE06 make H a shallow donor in crystalline ZnO, In₂O₃ and β-Ga₂O₃, as H or muonium is observed to be, while DD-PBE0 and HISS put its (+1/−1) level 0.3 eV under β-Ga₂O₃'s conduction edge. In dense amorphous InGaZnO₄ each method makes the lowest H⁺ stabler than the lowest H⁻ up to the conduction edge, in all eight cells, and in HSE06 no neutral atom was stable at any of 58 sites, as measured carriers and muons imply. A hydroxyl beside two trapped electrons, which was searched after that check, is stabler than the cell's lowest H⁺ at the edge in one of them in DD-PBE0 and HISS, and in none in r²SCAN or HSE06. With no bar set, H⁻'s filled level there (at the 50 or so sites where it stood out from the valence band) was on average 27% shallower in HSE06 than a measured state that grows with H but may be OH's, and 3 to 6% deeper in HISS and DD-PBE0. Five of hydrogen's harmonic wavenumbers in crystalline ZnO and In₂O₃ were 5.3% from measured ones in r²SCAN (root mean square, with the stretches' anharmonicity taken out), which just misses our bar of 5%. HSE06's gap of amorphous InGaZnO₄ is 21% under measured ones, and DD-PBE0's and HISS's are 8 to 9% over.", "cell": {"atoms": "Ga48 Zn24 O96", "side_Å": 12.79, "film's_density_g/cm³": 5.08}, "site": "cell 5, site 118, an O that was chosen at random, apart from its cell's others", "cell's_gap_eV": {"r²SCAN": 2.04, "HSE06": 3.27, "DD-PBE0": 4.62, "HISS": 4.23, "HSE06, relaxed": 3.29}, "calculated_static_permittivity_in_the_correction": 10.4, "charges": [{"charge": "+1", "starting_structures": "64, of which 17 went to another place or bonding", "hydrogen_is": "a hydroxyl", "hydrogen": [{"nearest_O_Å": 0.984, "next_O_Å": 1.72, "between_those_O_Å": 2.68, "nearest_O's_metals": "Ga at 1.91 Å (5 O), Zn at 1.93 Å (4 O)", "Bader_charge_e": 0.61}], "from_the_chosen_site_Å": 3.26, "film's_change": {"furthest_move": "O by 1.52 Å", "move_over_0.5_Å": "3 O, 2 Ga and 1 Zn", "bonds_broken": "3 Ga–O and 3 Zn–O", "bonds_made": "4 Ga–O and 1 Zn–O"}, "atoms_within_3.5_Å_xyz": "H 0.00 0.00 0.00; O -0.14 0.93 0.28; O -0.21 -1.59 -0.63; Ga 0.93 2.01 -0.88; Ga -2.01 -1.28 -0.61; Zn 0.33 1.22 2.13; Ga 1.43 -2.19 0.11; O 2.50 1.15 -0.29; O 1.93 -1.24 1.55; O -0.58 -0.41 2.78; O -2.61 0.41 -1.21; O 1.15 1.17 -2.53; O -0.66 3.05 -1.01; O 2.17 -1.93 -1.55; O -2.73 -1.74 1.04; Ga 0.54 -2.37 -2.44; Ga -2.38 -0.61 2.44; Zn -1.87 1.82 -2.29; Ga 0.81 -1.60 3.00", "H's_wavenumbers_cm⁻¹": [3310, 1060, 892], "formation_energy_eV": {"r²SCAN": -0.37, "HSE06": -0.11, "DD-PBE0": 0.39, "HISS": 0.09, "HSE06, relaxed": -0.09}, "of_which_the_images'_correction_in_r²SCAN_eV": 0.08}, {"charge": "0", "searched_without": "any start from the hydroxyl beside trapped electrons, which with one electron may be a form too, and the lowest", "starting_structures": "2, of which 1 trapped their charge elsewhere in the film and 1 gave electrons to the conduction band", "no_form": "r²SCAN found none here, and the hybrids weren't tried."}, {"charge": "−1", "searched_as": "H⁻ on metal", "starting_structures": "45, of which 14 went to another place or bonding and 2 gave electrons to the conduction band", "hydrogen_is": "H on metal", "hydrogen": [{"nearest_O_Å": 2.538, "its_metals": "Ga at 1.55 Å (3 O)", "Bader_charge_e": -0.4}], "from_the_chosen_site_Å": 2.85, "film's_change": {"furthest_move": "O by 2.23 Å", "move_over_0.5_Å": "3 O and 1 Ga", "bonds_broken": "2 Ga–O and 2 Zn–O", "bonds_made": "2 Ga–O and 1 Zn–O"}, "atoms_within_3.5_Å_xyz": "H 0.00 0.00 0.00; Ga -0.74 -0.84 -1.07; Zn -1.34 1.87 0.55; Ga 1.60 1.89 -0.16; O -2.35 0.30 0.92; O 0.22 -0.20 2.65; O 0.31 2.45 1.23; O 0.11 -0.72 -2.76; Ga -1.55 -0.52 2.37; O 0.44 2.46 -1.55; O -0.84 -2.71 -0.80; O 2.41 1.10 1.29; O 2.42 0.81 -1.48; O 1.97 -2.12 -0.76; O -2.27 -0.33 -1.99; Ga 1.21 1.32 2.73", "H's_wavenumbers_cm⁻¹": [1941, 772, 604], "formation_energy_eV": {"r²SCAN": 1.2, "HSE06": 1.06, "DD-PBE0": 0.54, "HISS": 0.8, "HSE06, relaxed": 1.03}, "of_which_the_images'_correction_in_r²SCAN_eV": 0.11, "to_add_for_a_free_energy_eV": {"for its H, against 0.05 bar of H₂": {"100 °C": 0.32}}}, {"charge": "−1", "searched_as": "a hydroxyl beside two trapped electrons", "starting_structures": "84, of which 27 went to another place or bonding, 12 gave electrons to the conduction band and 6 trapped their charge elsewhere in the film, but the structure given came from a search of the whole cell, whose runs are in that one's record", "hydrogen_is": "a hydroxyl", "hydrogen": [{"nearest_O_Å": 1.002, "next_O_Å": 1.71, "between_those_O_Å": 2.71, "nearest_O's_metals": "Ga at 1.89 Å (4 O), Zn at 2.03 Å (4 O), Zn at 2.35 Å (3 O)", "Bader_charge_e": 0.63}], "trapped_electrons": {"of_the_highest_filled_level": "Zn with 2 O has 30% (and gains 0.68 e), Zn with 3 O has 25% (and gains 0.52 e)", "closest_of_those_metals": "Zn–Zn at 2.31 Å, against 4.96 in the perfect film"}, "from_the_chosen_site_Å": 2.48, "film's_change": {"furthest_move": "Zn by 1.75 Å", "move_over_0.5_Å": "5 Zn, 9 O and 2 Ga", "bonds_broken": "1 Ga–O and 5 Zn–O", "bonds_made": "3 Ga–O and 5 Zn–O"}, "atoms_within_3.5_Å_xyz": "H 0.00 0.00 0.00; O 0.71 -0.53 0.46; O -1.16 0.83 -0.95; Ga 1.17 -2.11 -0.48; Zn 0.16 -0.71 2.41; Zn -1.07 -0.77 -2.16; O -0.76 1.88 1.57; Zn 2.37 1.01 -0.15; Ga -0.09 2.22 -1.52; Ga -2.30 1.43 0.56; O 1.19 2.62 -0.30; O 0.75 -1.74 -2.25; O -2.85 -0.27 1.10; O -2.46 -1.88 -1.39; O 0.05 -2.67 2.19", "H's_wavenumbers_cm⁻¹": [2996, 1162, 994], "trapped_electrons'_Kohn–Sham_level_eV": {"r²SCAN": -0.64, "HSE06": -1.24, "DD-PBE0": -2.36, "HISS": -1.74, "HSE06, relaxed": -1.31}, "formation_energy_eV": {"r²SCAN": -0.29, "HSE06": -0.59, "DD-PBE0": -1.17, "HISS": -0.99, "HSE06, relaxed": -0.62}, "of_which_the_images'_correction_in_r²SCAN_eV": 0.05}], "level_(+1/−1)_from_the_conduction_edge_eV": {"r²SCAN": 0.04, "HSE06": -0.24, "DD-PBE0": -0.78, "HISS": -0.54, "HSE06, relaxed": -0.27}, "that_level_with_each_form_at_−1_eV": {"searched as H⁻ on metal": {"r²SCAN": 0.79, "HSE06": 0.59, "DD-PBE0": 0.08, "HISS": 0.35, "HSE06, relaxed": 0.56}, "searched as a hydroxyl beside two trapped electrons": {"r²SCAN": 0.04, "HSE06": -0.24, "DD-PBE0": -0.78, "HISS": -0.54, "HSE06, relaxed": -0.27}}, "stable_charge_at_the_conduction_edge,_before_any_hop": {"r²SCAN": "+1", "HSE06": "−1", "DD-PBE0": "−1", "HISS": "−1", "HSE06, relaxed": "−1"}, "those_methods_agree_on_it": false, "notes": ["At charge +1, the film doesn't go back once the defect is undone, but in r²SCAN stays 0.12 eV over where it began.", "In the second form at −1, the film doesn't go back once the defect is undone, but in r²SCAN stays 0.41 eV over where it began."], "note_on_the_runs": "A run of rough relaxations has up to four, with the time of all and the steps of the longest.", "run_times": ["rough r²SCAN relaxations of a search, in our DFT code, 58 runs (168 to 169 atoms): 62 to 2,072 s each on 4 vCPUs (AMD EPYC, Intel Xeon).", "relaxations with a learned potential, and not DFT, 2 runs (169 atoms): 5 s each on one shared H100.", "r²SCAN relaxation and single point, in our DFT code, 6 runs (168 to 169 atoms): 156 to 557 s each on 8 vCPUs (AMD EPYC, Intel Xeon).", "single points in HSE06, DD-PBE0, HISS, with the search for lower states, in our DFT code, 4 runs (168 to 169 atoms): 39 to 46 s each on one H100.", "HSE06 relaxation and single point, in our DFT code, 4 runs (168 to 169 atoms): 21 to 31 s each on one H100.", "r²SCAN force constants by finite differences, in our DFT code, 3 runs (169 atoms): 326 to 831 s each on 8 vCPUs (AMD EPYC, Intel Xeon).", "the molecule H₂ in each method, in our DFT code (2 atoms): 56 s on one H200.", "single points in r²SCAN, HSE06, DD-PBE0, HISS, with the search for lower states, in our DFT code (168 atoms): 124 s on one H100.", "single points in HSE06, with the search for lower states, in our DFT code (168 atoms): 37 s on one H100."]}